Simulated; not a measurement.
{"formula": "CsCuScF6", "space_group": "Imma", "property": "relaxed structure and formation energy", "method": {"name": "r²SCAN", "program": "dft", "known_error": "On oxides and halides in our tests, it missed measured formation enthalpies by 0.07 eV per atom and volumes by 1% on average. Its competing phases and elements may have used any of our builds. Put on one zero, their energies agreed within 0.13 meV per atom in nine of ten, but about one magnetic run in fifty ended in another state."}, "notes": ["A learned potential took the relaxation's first steps, and DFT finished it. No distortion of lower symmetry was looked for, except any that an order of spins or orbitals brings, so the crystal may be unstable against one.", "The hull is built from a list of measured and predicted phases of these elements, in the same method. Most of those were relaxed by a learned potential and then loosely by DFT, which in a few left the potential's cell as it was.", "In our tests the cohesive energies of 22 transition metals missed by 0.4 eV per atom on average, and a compound carries its elements' errors in proportion.", "A label such as F1 counts that element's sites, in the structure's order.", "The formation energy is relative to bcc Cs, fcc Cu, hcp Sc (ferromagnetic in r²SCAN, unlike the real metal; the moments lower that metal by about 40 meV per Sc atom) and F₂ molecules.", "Our list of phases has no other structure of this formula, so none was compared.", "r²SCAN can choose the wrong magnetic order, or give one to a crystal that really has none."], "caution": "Some of these results are doubtful; see the notes after them.", "structure": {"cell": {"a": 7.154, "b": 7.696, "c": 10.831}, "sites": [["Cs", "4e", 0, 0.25, 0.5991], ["Cu", "4c", 0.25, 0.25, 0.25], ["Sc", "4a", 0, 0, 0], ["F", "4e", 0, 0.25, 0.3031], ["F", "4e", 0, 0.25, 0.9349], ["F", "16j", 0.2033, 0.056, 0.1199]], "relaxed_in": "r²SCAN", "before_relaxation": {"source": "a calculated one from the Materials Project", "space_group": "Imma", "cell": {"a": 7.378, "b": 7.719, "c": 10.915}, "sites": [["Cs", "4e", 0, 0.25, 0.6127], ["Cu", "4c", 0.25, 0.25, 0.25], ["Sc", "4a", 0, 0, 0], ["F", "4e", 0, 0.25, 0.3068], ["F", "4e", 0, 0.25, 0.9366], ["F", "16j", 0.2016, 0.0533, 0.12]]}}, "values": {"formation_energy_eV_per_atom": -3.212, "energy_above_hull_meV_per_atom": 5, "cohesive_energy_eV_per_atom": 4.75, "band_gap_eV": 1.17, "gap_is_direct": false, "least_direct_gap_eV": 1.25, "density_g_per_cm3": 3.96, "volume_Å3_per_atom": 16.56, "magnetic_order": "antiferromagnetic", "kind_of_order_is_decided_in_this_method": true, "net_moment_μB_per_formula_unit": 0.0, "dimensions_of_bonding": 3, "is_polar": false, "nearest_neighbours_Å": {"Cu–F": 1.88, "Sc–F": 2.0, "Cs–F": 3.18}, "neighbours": {"Cs": "12 F at 3.18 to 3.64 Å [2 more F at 3.99 Å]", "Cu": "6 F (2 at 1.88 and 4 at 2.08 Å) [CuF₆ octahedron, uneven bonds, angles 87 to 93°]", "Sc": "6 F (4 at 2.00 and 2 at 2.05 Å) [ScF₆ octahedron, angles 87 to 93°]", "F1": "2 Cu at 1.88 Å (144° apart) and 1 Cs at 3.21 Å", "F2": "2 Sc at 2.05 Å (140° apart) and 3 Cs (2 at 3.60 and 1 at 3.64 Å)", "F3": "1 Sc at 2.00 Å, 1 Cu at 2.08 Å (Sc–F–Cu 135°) and 2 Cs at 3.18 and 3.52 Å"}, "shortest_distances_of_other_pairs_Å": {"Cu–Cu": 3.58, "Cu–Sc": 3.77, "Sc–Sc": 3.85}, "lowest_mixture_of_other_formulas": [{"formula": "CsCu2F5", "space_group": "P2_1/c", "share_of_atoms": 0.444, "formation_energy_eV_per_atom": -2.166}, {"formula": "CsSc3F10", "space_group": "Pmma", "share_of_atoms": 0.389, "formation_energy_eV_per_atom": -4.124, "structure_is_from": "the Materials Project"}, {"formula": "CsScF4", "space_group": "Pmmn", "share_of_atoms": 0.167, "formation_energy_eV_per_atom": -3.9, "structure_is_by_analogy": true}], "energy_above_that_mixture_meV_per_atom": 5}, "notes_on_the_results": {"notes": ["Through its 6 F, Cu shares corners with 2 Cu (Cu–F–Cu 144°) and 4 Sc. Through its 6 F, Sc shares corners with 4 Cu and 2 Sc (Sc–F–Sc 140°). That count leaves out Cs.", "The band gap is indirect, from the zone-boundary point k = (0, 0, 1) to the zone-boundary point k = (0.5, 0, 0.5). The least direct gap lies at the zone-boundary point k = (0.5, 0, 0.5). Here k is in the reciprocal axes of the conventional cell.", "Without a U, the gap in r²SCAN of a compound with moments on an open d shell can be several times too narrow."]}, "run_times": {"relaxation_and_ground_state": ["The learned potential PET-MAD, first guess at the structure, which DFT may not use (18 atoms): 14 s on 4 vCPUs (AMD EPYC).", "r²SCAN single point, 6 runs (18 atoms): from 15 s (48 k-points, spin-polarised, light settings) to 20 s (45 k-points, spin-polarised) on 4 vCPUs (Intel Xeon), summing to 1.7 min.", "r²SCAN single point, 9 runs (spin-polarised): from 8 s (18 atoms, 192 k-points) to 30 s (36 atoms, 24 k-points, light settings) on 16 vCPUs, summing to 2.6 min.", "r²SCAN relaxation, 2 runs (18 atoms, spin-polarised): 7 s (45 k-points, 5 steps) and 18 s (72 k-points, 6 steps) on 16 vCPUs.", "r²SCAN single point with band energies, 3 runs (18 atoms, 144 k-points, spin-polarised): from 13 s (bands at 57 k-points) to 37 s (bands at 79 k-points) on 16 vCPUs, summing to 73 s.", "Together these used 76 vCPU-minutes."]}}